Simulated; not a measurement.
{"formula": "Na3GaS3", "space_group": "P2_1/c", "property": "relaxed structure and formation energy", "method": {"name": "r²SCAN", "program": "dft", "known_error": "On compounds other than oxides and halides in our tests, it missed measured formation enthalpies by 0.06 eV per atom and volumes by 1.6% on average. Its competing phases and elements may have used any of our builds. Put on one zero, their energies agreed within 0.13 meV per atom in nine of ten, but about one magnetic run in fifty ended in another state."}, "notes": ["A learned potential took the relaxation's first steps, and DFT finished it. No distortion of lower symmetry was looked for, except any that an order of spins or orbitals brings, so the crystal may be unstable against one.", "The hull is built from a list of measured and predicted phases of these elements, in the same method. Most of those were relaxed by a learned potential and then loosely by DFT, which in a few left the potential's cell as it was.", "A label such as Na1 counts that element's sites, in the structure's order.", "The formation energy is relative to bcc Na, α-Ga and orthorhombic S₈.", "The gap in r²SCAN is typically 20 to 30% too narrow, by our tests."], "structure": {"cell": {"a": 13.625, "b": 12.087, "c": 7.646, "beta": 98.52}, "sites": [["Na", "4e", 0.0156, 0.2535, -0.0004], ["Na", "4e", 0.1932, 0.5182, 0.5813], ["Na", "4e", 0.2395, 0.6933, 0.0427], ["Na", "4e", 0.2454, 0.17, 0.4956], ["Na", "4e", 0.3682, 0.0886, 0.8916], ["Na", "4e", 0.475, 0.7306, 0.9241], ["Ga", "4e", 0.0735, 0.5066, 0.1806], ["Ga", "4e", 0.4345, 0.0224, 0.3149], ["S", "4e", 0.099, 0.5046, 0.8829], ["S", "4e", 0.1206, 0.6694, 0.3037], ["S", "4e", 0.1497, 0.142, 0.8113], ["S", "4e", 0.3715, 0.1876, 0.2358], ["S", "4e", 0.3872, 0.6099, 0.6148], ["S", "4e", 0.3938, 0.5314, 0.0884]], "relaxed_in": "r²SCAN", "before_relaxation": {"source": "a measured one from the Crystallography Open Database", "space_group": "P2_1/c", "cell": {"a": 13.691, "b": 12.099, "c": 7.653, "beta": 98.38}, "sites": [["Na", "4e", 0.014, 0.2491, 0.0034], ["Na", "4e", 0.1935, 0.5187, 0.5831], ["Na", "4e", 0.2411, 0.6919, 0.0354], ["Na", "4e", 0.243, 0.1721, 0.4943], ["Na", "4e", 0.3667, 0.0881, 0.8894], ["Na", "4e", 0.4736, 0.7373, 0.9154], ["Ga", "4e", 0.074, 0.5074, 0.1781], ["Ga", "4e", 0.4334, 0.0217, 0.3176], ["S", "4e", 0.0974, 0.502, 0.8799], ["S", "4e", 0.1231, 0.6699, 0.2982], ["S", "4e", 0.1474, 0.1406, 0.8111], ["S", "4e", 0.3691, 0.1854, 0.2359], ["S", "4e", 0.387, 0.61, 0.6184], ["S", "4e", 0.396, 0.5331, 0.0921]]}}, "values": {"formation_energy_eV_per_atom": -1.23, "energy_above_hull_meV_per_atom": 0, "cohesive_energy_eV_per_atom": 3.36, "band_gap_eV": 3.32, "gap_is_direct": true, "least_direct_gap_eV": 3.32, "density_g_per_cm3": 2.51, "volume_Å3_per_atom": 22.24, "magnetic_order": "none", "dimensions_of_bonding": 3, "is_polar": false, "nearest_neighbours_Å": {"Ga–S": 2.22, "Na–S": 2.75}, "neighbours": {"Na1": "6 S at 2.75 to 3.50 Å, 2 Na at 3.27 and 3.50 Å and 2 Ga at 3.36 and 3.40 Å", "Na2": "5 S (4 at 2.80 to 2.86 and 1 at 3.55 Å), 2 Na at 3.24 and 3.56 Å and 2 Ga at 3.25 and 3.53 Å", "Na3 and Na6": "5 S at 2.76 to 3.13 Å [more S from 3.64 Å]", "Na4": "6 S at 2.82 to 3.18 Å [NaS₆ octahedron, uneven bonds, angles 77 to 108°]", "Na5": "6 S at 2.80 to 3.35 Å, 2 Na at 3.23 and 3.24 Å and 1 Ga at 3.33 Å [NaS₆ octahedron, uneven bonds, angles 77 to 107°]", "Ga1 and Ga2": "4 S at 2.22 to 2.35 Å [GaS₄ tetrahedron, angles 95 to 116°]", "S1": "2 Ga at 2.33 and 2.35 Å (85° apart) and 5 Na at 2.80 to 3.50 Å", "S2": "1 Ga at 2.23 Å and 5 Na at 2.75 to 2.90 Å", "S3 and S5": "1 Ga at 2.23 to 2.24 Å and 6 Na at 2.79 to 3.35 Å", "S4": "1 Ga at 2.22 Å and 7 Na (6 at 2.76 to 3.13 and 1 at 3.55 Å)", "S6": "2 Ga at 2.33 and 2.35 Å (85° apart) and 4 Na at 2.80 to 3.18 Å"}, "shortest_distances_of_other_pairs_Å": {"Ga–Ga": 3.16, "Na–Ga": 3.2}, "lowest_mixture_of_other_formulas": [{"formula": "Na4Ga2S5", "space_group": "P2_1/c", "share_of_atoms": 0.524, "formation_energy_eV_per_atom": -1.207, "structure_is_from": "the Materials Project"}, {"formula": "Na5GaS4", "space_group": "Pbca", "share_of_atoms": 0.476, "formation_energy_eV_per_atom": -1.253, "structure_is_by_analogy": true}], "energy_above_that_mixture_meV_per_atom": -1}, "measured": ["Measured at an unlisted temperature: a = 13.691 Å, b = 12.099 Å, c = 7.653 Å and β = 98.38° (Eisenmann and Hofmann, Zeitschrift für Kristallographie 197, 147, 1991; COD 8104430). The relaxed volume is 0.7% smaller. In the measured cell, the relaxed fractional coordinates put every atom within 0.11 Å of its measured place.", "Measured: volume 22.40 Å³/atom (diffraction)."], "notes_on_the_results": {"notes": ["Through its 5 to 6 S, each Na shares faces with 1 to 4 Na and 0 to 2 Ga, edges with 2 to 6 Na and 0 to 2 Ga, and corners with 8 to 15 Na (Na–S–Na 86 to 157°) and 2 to 5 Ga. Through its 4 S, Ga1 shares faces with 2 Na, edges with 3 Na and 1 Ga, and corners with 9 Na. Through its 4 S, Ga2 shares edges with 6 Na and 1 Ga, and corners with 9 Na.", "Another structure of this formula, one from the Materials Project in space group P2_1/c too, lies 1 meV per atom below the crystal, which counts as a tie, and has nearly the same volume.", "The relaxed crystal is itself among the listed phases, one from the Materials Project, and the Materials Project or the COD lists a sample in its space group.", "No moments survive from a start with parallel spins.", "The band gap is direct, at Γ."]}, "run_times": {"relaxation_and_ground_state": ["The learned potential PET-MAD, first guess at the structure, which DFT may not use (56 atoms): 16 s on 4 vCPUs (AMD EPYC).", "r²SCAN single point, 2 runs (56 atoms): 22 s (12 k-points, spin-polarised) and 22 s (45 k-points) on 16 vCPUs (Intel Xeon).", "r²SCAN relaxation (56 atoms, 12 k-points, 6 steps): 41 s on 16 vCPUs (Intel Xeon).", "r²SCAN single point with band energies, 2 runs (56 atoms, 12 k-points): 14 s (bands at 5 k-points) and 83 s (bands at 56 k-points) on 16 vCPUs (Intel Xeon).", "Together these used 50 vCPU-minutes."]}}